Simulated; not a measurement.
{"formula": "CoMn3(PO4)4", "space_group": "Pm", "property": "effective masses", "method": {"name": "r²SCAN+U without spin–orbit coupling or phonons, as the bare bands' conductivity masses, averaged over each edge's carriers at 300 K", "program": "The DFT code and BoltzTraP2 26.3.1"}, "notes": ["A carrier's mass is the harmonic mean over directions.", "The distance to the next band is the least at one k-point, among the states within 0.1 eV of the edge.", "A density-of-states mass is that of one band with both spins which would hold as many carriers.", "The moments are held in their order, which a real crystal may have lost at 300 K. Another order, even of nearly the same energy, can halve or double a heavy mass.", "Values are capped at 50 mₑ. A heavier mass is only rough, and the interpolation's noise can make it far too light.", "These masses can depend strongly on the U, and with the same U two codes differed by a quarter in one of our tests. Real carriers in such a crystal may hop as small polarons, which are left out.", "Coordinates of k are in the reciprocal axes of the conventional cell.", "The remaining notes are on the crystal's structure and ground state.", "In our tests on oxides, the gap in r²SCAN with a U missed measured ones by 0.5 eV on average, and was about as often too wide as too narrow.", "r²SCAN+U can choose the wrong magnetic order, or give one to a crystal that really has none."], "caution": "Some of these results are doubtful; see the notes after them.", "values": {"electron_mass_mₑ": 4.4, "electron_masses_by_direction_mₑ": {"along a": 2.6, "along b": 3.6, "along c": "over 50"}, "electron_density_of_states_mass_mₑ": 2.9, "effective_density_of_conduction_states_at_300_K_per_cm3": 1.3e+20, "conduction_bottom_at": "zone-boundary point k = (0.5, 0.5, −0.5)", "distance_to_the_next_conduction_band_of_its_spin_eV": 0.5, "distance_to_the_conduction_bottom_of_the_other_spin_eV": 0.76, "hole_mass_mₑ": 1.7, "hole_masses_by_direction_mₑ": {"along b": 0.69, "at 9° from a": 5.5, "at 9° from the normal to the ab plane": 8.8}, "hole_density_of_states_mass_mₑ": 1.6, "effective_density_of_valence_states_at_300_K_per_cm3": 5.3e+19, "valence_top_at": "zone-boundary point k = (0.5, 0, 0)", "distance_to_the_next_valence_band_of_its_spin_eV": 0.09, "distance_to_the_valence_top_of_the_other_spin_eV": 0.17}, "structure": {"cell": {"a": 4.783, "b": 5.9, "c": 9.66, "beta": 90.1}, "sites": [["Co", "1a", 0.0313, 0, -0.003], ["Mn", "1a", 0.3905, 0, 0.4886], ["Mn", "1b", 0.552, 0.5, 0.0551], ["Mn", "1b", 0.8921, 0.5, 0.5596], ["P", "1a", 0.5784, 0, 0.1797], ["P", "1a", 0.8696, 0, 0.6779], ["P", "1b", 0.0849, 0.5, 0.8713], ["P", "1b", 0.37, 0.5, 0.3691], ["O", "1a", 0.1844, 0, 0.6519], ["O", "1a", 0.2645, 0, 0.1542], ["O", "1a", 0.6322, 0, 0.3354], ["O", "1a", 0.8237, 0, 0.8345], ["O", "1b", 0.129, 0.5, 0.7142], ["O", "1b", 0.322, 0.5, 0.2127], ["O", "1b", 0.6852, 0.5, 0.3954], ["O", "1b", 0.7678, 0.5, 0.8953], ["O", "2c", 0.2321, 0.295, 0.9401], ["O", "2c", 0.222, 0.2964, 0.4388], ["O", "2c", 0.73, 0.2029, 0.1091], ["O", "2c", 0.7216, 0.2039, 0.6088]], "relaxed_in": "r²SCAN+U (U = 2.3 eV on Co and 1.7 eV on Mn)", "starting_structure": "a calculated one from the Materials Project"}, "ground_state": {"method": "r²SCAN+U", "program": "dft", "energy_above_hull_meV_per_atom": 27, "magnetic_order": "ferrimagnetic", "kind_of_order_is_decided_in_this_method": false}, "notes_on_the_results": {"notes": ["Electrons, whose edge lies at the zone-boundary point k = (0.5, 0.5, −0.5): 2.57 mₑ along a, 3.58 along b and 130 along c, with a harmonic mean of 4.44. Their density-of-states mass, that of one band with both spins which would hold as many carriers as all their valleys do, is 2.94 mₑ. At the edge's own wavevector, the next band of its spin lies 0.72 eV higher. Among the states within 0.1 eV of the edge, that vertical distance falls to about 0.50 eV. The other spin's edge lies about 0.76 eV higher.", "The gap of these bands, 0.74 eV, is well under HSE06's, 2.17, but HSE06 can overstate the gaps of such compounds, so either may be the nearer."], "on_the_method": {"known_error": "We have no test on magnets or on bands as narrow as its electrons', whose masses depend strongly on the functional and the U, and whose real carriers often hop as small polarons."}}, "run_times": {"this_property": ["r²SCAN+U single point with band energies, 5 runs (24 atoms, 128 k-points, spin-polarised): from 45 s (bands at 57 k-points) to 2.4 min (bands at 320 k-points) on 16 vCPUs (AMD EPYC), summing to 8.4 min.", "BoltzTraP2, band interpolation and Boltzmann transport (24 atoms, 4 bands, 558 irreducible k-points): 4 s on 4 vCPUs (AMD EPYC).", "Together these used 2.2 vCPU-hours."]}}